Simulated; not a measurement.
{"formula": "Cs2RbCrH6", "space_group": "Fm-3m", "property": "magnetocrystalline anisotropy and orbital moments", "method": {"name": "r²SCAN with spin–orbit coupling, in the projected form, by second variation", "program": "dft", "known_error": "On insulators with first-row d³ or high-spin d⁵ ions in our tests, it missed the measured anisotropy by up to 0.35 meV per magnetic atom. On eight of those in the DFT code, second variation missed by up to 0.13 meV, which was half of that crystal's measured value, and gave the wrong sign for one with a tiny anisotropy. r²SCAN has no unique form for spins that can tilt. On 60 random magnets with small cells, in the DFT code but with older PAW data and coarser k-meshes, the spin–orbit part in its multicollinear form, which we trust less, differed from the projected form's by a median of 21%, and had the other sign for 6. In the projected form, second variation came within 10% of self-consistent runs for 56 of the 58 of those that had both."}, "notes": ["In the calculated order, spins are opposed in half of the Cr–Cr pairs at 6.40 Å and in all at 9.06 Å. The real crystal's pattern can be another.", "The anisotropy is for 0 K, and includes the dipolar energy. We haven't tested the orbital moments against measurements.", "The remaining notes are on the crystal's structure and ground state.", "r²SCAN can choose the wrong magnetic order, or give one to a crystal that really has none."], "caution": "Some of these results are doubtful; see the notes after them.", "structure": {"cell": {"a": 9.056}, "sites": [["Cs", "8c", 0.25, 0.25, 0.25], ["Rb", "4a", 0, 0, 0], ["Cr", "4b", 0.5, 0.5, 0.5], ["H", "24e", 0.3059, 0, 0]], "relaxed_in": "r²SCAN", "starting_structure": "a calculated one from the Alexandria database"}, "values": {"anisotropy_constant_MJ_per_m3": -0.014, "anisotropy_energy_meV_per_magnetic_atom": -0.017, "easy_plane_at_right_angles_to": "[1 1 −1]", "direction_is_clear_of_the_known_error": false, "orbital_moments_μB": {"spins along [1 1 −1]": {"Cr": -0.019}, "spins along [1 −1 0]": {"Cr": -0.019}}}, "ground_state": {"method": "r²SCAN", "program": "dft", "energy_above_hull_meV_per_atom": 0, "magnetic_order": "antiferromagnetic"}, "notes_on_the_results": {"notes": ["Spin–orbit coupling is added to the collinear state by second variation. In r²SCAN the spin moments within atomic spheres are Cr ±2.17 μB. Without spin–orbit coupling, and on a rough k-mesh, the gap is about 3.3 eV.", "The spins come out lying in the plane at right angles to [1 1 −1]. Along [1 1 −1] they cost 0.0165 meV per magnetic atom more, so K = −0.0143 MJ/m³. K is less than semilocal functionals usually miss by in an insulator, so which direction is easier isn't settled. The order has less symmetry than the crystal, and this is for the domain whose spins are reversed by the shortest step along [110] and kept by that along [011].", "In meV per magnetic atom, the energy along [1 −1 0] less that along [1 1 −1] is made of −0.0021 from spin–orbit coupling in second variation and −0.0144 from the dipolar fields between the atoms (without a sample's shape). Half the change in each element's spin–orbit energy is Cs −0.0027, Rb −0.0002, Cr +0.0009, H +0.0000. That splits what two elements cause together equally between them, and would add up to the first part if second order were exact.", "Orbital moments are means over a site's atoms, projected on orthogonalised (Löwdin) atomic orbitals, in second variation, and positive where parallel to the atom's spin.", "The dipolar part is summed over the spin density of the run without spin–orbit coupling. It leaves out each atom's field on itself, taking an atom to be all the points that lie nearest to it.", "In its projected form, r²SCAN sees the spin density only along the direction that is being tested, so a tilt of the spins away from that direction has no exchange field.", "The finest k-mesh has 288 points, with a smearing of 0.05 eV. The directions are compared by their free energies at that smearing. The PAW data and the cutoff, of 561 eV, are the defaults of the DFT code.", "The remaining notes are on the crystal's structure and ground state.", "Without a U, the gap in r²SCAN of a compound with moments on an open d shell can be several times too narrow."]}, "run_times": {"this_property": ["r²SCAN single point (20 atoms, 36 k-points, spin-polarised): 24 s on 4 vCPUs (Intel Xeon).", "NumPy and SciPy, dipolar sum over the spin density: 20 s on 4 vCPUs (Intel Xeon).", "r²SCAN single point with force-theorem magnetic anisotropy, continued from the converged state, 2 runs (20 atoms, 36 k-points, spin-polarised): 73 s and 2.6 min (288-point k-mesh for the non-self-consistent bands) on 4 vCPUs (Intel Xeon).", "Together these used 18 vCPU-minutes."]}}